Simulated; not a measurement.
{"formula": "Rb6(PF6)F6", "space_group": "R-3", "property": "refractive index and optical absorption", "method": {"name": "r²SCAN by independent particles, moved to HSE06's gap, without excitons, local fields, phonons or spin–orbit coupling", "program": "dft", "known_error": "Our tests don't cover a spectrum that fails its checks."}, "notes": ["Optical spectrum by independent particles, in the DFT code with r²SCAN, without excitons, local fields, phonons or spin–orbit coupling. Every transition is moved up by 0.05 eV, which makes the least direct gap 0.12 eV, as in HSE06. That is also its band gap.", "In a magnet one shift for all transitions is crude, and those within an ion's own shell, which colour many such crystals, are missing.", "Coordinates of k are in the reciprocal axes of the conventional cell.", "The remaining notes are on the crystal's structure and ground state.", "By the formula's charges, its anions' p bands have holes, which r²SCAN tends to spread too far. A real crystal would probably trap those, on single anions or between two, and so have a wider gap.", "r²SCAN can choose the wrong magnetic order, or give one to a crystal that really has none."], "caution": "Some of these results are doubtful; see the notes after them.", "structure": {"cell": {"a": 12.096, "c": 10.637}, "sites": [["Rb", "18f", 0.0249, 0.2287, 0.6528], ["P", "3a", 0, 0, 0], ["F", "18f", 0.0192, 0.2263, 0.3953], ["F", "18f", 0.0179, 0.1173, 0.9122]], "relaxed_in": "r²SCAN", "starting_structure": "a guess, made by putting other elements into a known structure and scaling its cell"}, "values": {"refractive_index_at_589_nm": null, "onset_of_direct_absorption_at_1_per_μm_eV": null}, "ground_state": {"method": "r²SCAN", "program": "dft", "energy_above_hull_meV_per_atom": 77, "magnetic_order": "ferromagnetic", "kind_of_order_is_decided_in_this_method": false}, "notes_on_the_results": {"notes": ["The unshifted direct gap is under 0.15 eV. The dipoles grow as one over that gap, and a shift doesn't shrink them, so the absorption near the edge can be far too high. So none of the figures in these notes is given as a value.", "The transition across r²SCAN's least direct gap, at the zone-boundary point k = (0.5, 0, 0.5), is weak: its Kane energy 2|p|²/m is 0.01 eV, as a mean over polarisations (0.02 across c and 0.00 along c). No transition at that point up to 3.0 eV higher has a mean Kane energy of 1 eV. But absorption is strong just above that gap, from transitions at other k-points, so this one doesn't describe the edge, which is given no Kane energy.", "Averaged over polarisations, absorption reaches 1 per μm (10⁴ cm⁻¹) at 0.12 eV, which is 0.01 eV above the band gap of 0.12 eV, and 10 per μm at 0.15 eV. At 589 nm (2.10 eV) it is under 0.01 per μm.", "Some polarisation reaches 1 per μm at 0.12 eV, and at 0.32 eV all of them do, a spread of 0.20 eV. By axis, it is first reached at 0.12 eV across c and 0.32 eV along c.", "Up to 7 eV, the mean ε₂, smoothed by 0.1 eV, has a peak of 2.6 at 0.6 eV.", "With the ions held, the mean permittivity is 46.39 in the static limit, for a long-wave index of 6.81 and a birefringence of 6.645. At 589 nm the mean refractive index is 1.21 (1.15 across c and 1.33 along c), with a birefringence of 0.183. That photon's energy lies above the direct gap, so the index there is the real part of a complex one, and can change fast with the wavelength. The mean index rises by 0.0876 from 656 to 486 nm, for an Abbe number of 2.4, which doesn't count, since the crystal absorbs at or near those wavelengths.", "Sunlight (AM1.5G) offers 69.0 mA/cm² above the band gap of 0.12 eV, of which a film 500 nm thick on a mirror, with no reflection at its front, absorbs 21.4. With only the radiative loss of a perfect absorber with that gap, the film's efficiency would be 0.0%.", "The remaining notes are on the crystal's structure and ground state.", "The magnetic order is undecided, since the lowest states are too close to rank with confidence."]}, "run_times": {"this_property": ["HSE06 single point with band energies, 2 runs (19 atoms, 3×3×3 k-mesh, spin-polarised): 96 s (bands at 9 k-points) and 3.3 min (bands at 4 k-points) on 16 vCPUs (Intel Xeon).", "r²SCAN single point with independent-particle optics (19 atoms, 224 k-points, 155 bands, k·p interpolation between the k-points, spin-polarised): 1.9 min on 16 vCPUs (Intel Xeon).", "r²SCAN single point with independent-particle optics (19 atoms, 224 k-points, 1 k-point for the optics, 24 empty bands, spin-polarised): 34 s on 16 vCPUs (AMD EPYC).", "Together these used 2.0 vCPU-hours."]}}